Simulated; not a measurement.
{"formula": "KCd2SbBr8", "space_group": "P2/m", "property": "orbital make-up of the electronic states", "method": {"name": "r²SCAN+rVV10, with Löwdin's projections of the states", "program": "our DFT code", "known_error": "In our tests on 61 crystals, our DFT code and VASP agreed within 0.05 eV on a centre and 1 point on a share nine times in ten, but another choice of orbitals often changes a share by 10 to 60% of itself, and typically moves a centre by 0.1 eV, or by 0.3 for an early metal's d and 0.7 for a metal's p."}, "notes": ["Our DFT code projects the states on free atoms' orbitals, made orthogonal by Löwdin's method, and our own script averages over energy, so counts and shares are approximate.", "A shell's centre is the mean energy of the middle 80% of its filled states, over all its element's atoms, and its marks are the means around their 10% and 90% points. Its count includes its share of the bonds, so a formally empty shell has one too.", "In our tests against measurement (in arXiv:1505.05245 and arXiv:2007.11150), r²SCAN put the d states of Zn and Cd 1.6 to 3.2 eV too high.", "Energies are from the valence-band top, and states are counted down to −17 eV. A shell may have gaps between its marks, so its centre is a mean and needn't be a level. Weight in a distant band can pull a mark far out, and the centre too.", "The shares of the highest filled and the lowest empty state are means over any states that are degenerate with them. Those within 0.3 eV can differ, since a flatter band nearby can outweigh that state.", "The rest of the states lies in shells that aren't named, such as most elements' outer s, or in no orbital, as between the atoms. Most metals' empty p shells aren't projected on, so their neighbours' counts and shares take in part of that weight.", "These states are calculated without spin–orbit coupling, which would split Br 4p and Sb 5p.", "The remaining notes are on the crystal's structure and ground state.", "The gap of a halide in r²SCAN+rVV10 is typically 25 to 35% too narrow, by our tests."], "caution": "The crystal's structure or ground state is in some doubt; see the notes after the results.", "structure": {"cell": {"a": 6.473, "b": 8.49, "c": 6.865, "beta": 90.48}, "sites": [["K", "1a", 0, 0, 0], ["Cd", "2l", 0.5, 0.2443, 0.5], ["Sb", "1b", 0, 0.5, 0], ["Br", "2m", 0.2641, 0, 0.6297], ["Br", "2n", 0.2538, 0.5, 0.6546], ["Br", "4o", 0.2635, 0.2746, 0.1632]], "relaxed_in": "r²SCAN+rVV10", "starting_structure": "a calculated one from the Alexandria database"}, "values": {"filled_shells": {"K 3p": {"electrons_per_atom": 6.0, "centre_eV": -11.89, "lower_mark_eV": -12.0, "upper_mark_eV": -11.9}, "Cd 4d": {"electrons_per_atom": 10.0, "centre_eV": -7.6, "lower_mark_eV": -7.7, "upper_mark_eV": -7.5}, "Sb 5s": {"electrons_per_atom": 2.0, "centre_eV": -7.65, "lower_mark_eV": -11.2, "upper_mark_eV": -0.4}, "Sb 5p": {"electrons_per_atom": 2.1, "centre_eV": null, "lower_mark_eV": null, "upper_mark_eV": -2.4}, "Br 4p": {"electrons_per_atom": 5.5, "centre_eV": -1.73, "lower_mark_eV": -3.7, "upper_mark_eV": -0.7}}, "shares_within_0.3_eV_of_the_valence_band_top_percent": {"Br 4p": 82, "Sb 5s": 15, "Cd 4d": 1, "the rest": 2}, "shares_within_0.3_eV_of_the_conduction_band_bottom_percent": {"Sb 5p": 47, "Br 4p": 23, "the rest": 30}, "shares_of_the_highest_filled_state_percent": {"Br 4p": 80, "Sb 5s": 17, "Cd 4d": 2, "the rest": 1}, "shares_of_the_lowest_empty_state_percent": {"Sb 5p": 45, "Br 4p": 20, "the rest": 34}}, "ground_state": {"method": "r²SCAN+rVV10", "program": "our DFT code", "energy_above_hull_meV_per_atom": 86, "magnetic_order": "none"}, "notes_on_the_results": {"notes": ["Part of Sb 5p lies far down, among the s bands, which pull its lower mark down to −12.7 eV, and can pull its centre too, which comes out at −4.38 eV, so neither is given as a value.", "The highest energy at which K 3p holds most of the states is −11.85 eV, and the next band begins 3.00 eV above that.", "The remaining notes are on the crystal's structure and ground state.", "The crystal's relaxation moved far from the starting structure.", "The crystal's relaxation began in space group P-1 with 12 atoms in the primitive cell, and ended within 0.03 Å of the higher symmetry of space group P2/m."]}, "run_times": {"this_property": ["Our DFT code, r²SCAN+rVV10 single point with density of states (12 atoms, 48 k-points, 504-point k-mesh for the density of states): 42 s on 16 vCPUs (Intel Xeon)."]}}